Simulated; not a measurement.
{"formula": "Nb2FeRh5", "space_group": "Pbam", "property": "electric field gradients and quadrupole couplings", "method": {"name": "r²SCAN", "program": "dft", "known_error": "In our tests on 74 crystals, none a known magnet or with a U, 83 quadrupole couplings lay typically 10% from the measured ones, but small ones can be far off, and in four salts with nearly degenerate d orbitals Fe's Mössbauer splittings were mostly 1.6 to 3 times too large."}, "notes": ["The gradients are for atoms at rest. Vzz is the tensor's principal value of largest size. A coupling is the size of eQVzz/h, for the isotope's tabulated quadrupole moment Q (Stone, IAEA, INDC(NDS)-0833, 2021). A site's number counts its element's sites in the structure's order.", "The remaining notes are on the crystal's structure and ground state.", "r²SCAN puts the magnetic metals Cr, Fe and Co too low in energy beside many of their compounds, so one that has been made can seem unstable, most of all where that element is among its competing phases.", "r²SCAN can give a metal moments that are too large, or that the real one lacks, and can choose the wrong order."], "caution": "Some of these results are doubtful; see the notes after them.", "values": {"sites": {"Nb": {"Vzz_1e21_V_per_m2": -0.83, "asymmetry": 0.64, "isotope": "93Nb", "quadrupole_coupling_size_MHz": 6.39, "highest_NQR_line_MHz": 1.03}, "Fe": {"Vzz_1e21_V_per_m2": 6.94, "asymmetry": 0.27}, "Rh1": {"Vzz_1e21_V_per_m2": 4.89, "asymmetry": 0.86}, "Rh2": {"Vzz_1e21_V_per_m2": -4.2, "asymmetry": 0.55}, "Rh3": {"Vzz_1e21_V_per_m2": -5.22, "asymmetry": 0.11}}}, "structure": {"cell": {"a": 5.436, "b": 10.847, "c": 3.895}, "sites": [["Nb", "4g", 0.2334, 0.3724, 0], ["Fe", "2b", 0, 0, 0.5], ["Rh", "2d", 0, 0.5, 0.5], ["Rh", "4g", 0.2337, 0.1207, 0], ["Rh", "4h", 0.0218, 0.7527, 0.5]], "relaxed_in": "r²SCAN", "starting_structure": "a calculated one from the Alexandria database"}, "ground_state": {"method": "r²SCAN", "program": "dft", "energy_above_hull_meV_per_atom": 4, "magnetic_order": "antiferromagnetic"}, "notes_on_the_results": {"notes": ["At Nb, a coarser mesh of k-points changes the gradient by 21%.", "By Löwdin's projections, Nb's d orbitals hold 4.16 electrons, and dxy + dx²−y² − (dxz + dyz)/2 − dz² is −0.02, with z along the axis of Vzz. These counts move charge from anions to cations, so they compare only between sites with like neighbours, and to about 0.03 electron. A positive imbalance makes Vzz more positive, but uneven p orbitals, which aren't counted, often outweigh it.", "At Fe, Rh1, Rh2 and Rh3, a coarser mesh of k-points may change the gradient by up to a quarter, or by 0.04 × 10²¹ V/m² where it is small.", "The gradients are those of the magnetic state, whose order, uneven filling of the orbitals or slight distortion can give a site a gradient or an asymmetry that the structure's symmetry forbids. Where it makes a site's atoms differ, the largest is given. Vzz runs from −0.83 to −0.69 at Nb, from −4.20 to −3.86 at Rh2 and from −5.22 to −4.84 at Rh3. An NQR line leaves out the hyperfine field of that order, which would split it.", "Where the asymmetry is near 1, Vzz's sign and axis say little."]}, "run_times": {"this_property": ["r²SCAN single point with electric field gradients, 2 runs (32 atoms, spin-polarised): 2.8 min (108 k-points) and 4.1 min (224 k-points) on 16 vCPUs (Intel Xeon).", "r²SCAN single point (32 atoms, 224 k-points, spin-polarised): 5.1 min on 16 vCPUs (Intel Xeon).", "Together these used 3.2 vCPU-hours."]}}